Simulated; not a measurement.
{"formula": "CaAg3Zn", "space_group": "I4mm", "property": "plasma frequency and Fermi velocity", "method": {"name": "r²SCAN", "program": "The DFT code and BoltzTraP2 26.3.1", "known_error": "In our tests on 28 metals, its plasma frequencies missed the measured ones by 13% in the median and were mostly too high, most of all in the magnets Fe and FeSn, at 1.7 and 2.6 times the measured."}, "notes": ["BoltzTraP2 interpolated the bands from 180 irreducible k-points. The sums over the Fermi surface are at 300 K, without spin–orbit coupling. The plasma frequency is Drude's, unscreened. All electrons are taken to have one mean free path λ, which isn't calculated. Correlations that make electrons heavier are left out."], "values": {"plasma_frequency_eV": 5.77, "rms_fermi_velocity_1e5_m_per_s": 8.32, "resistivity_times_mean_free_path_1e-16_ohm_m2": 13.5, "lowest_plasma_frequency_eV": 5.53, "highest_plasma_frequency_eV": 6.23, "resistivity_times_mean_free_path_along_best_axis_1e-16_ohm_m2": 11.9, "resistivity_times_mean_free_path_along_worst_axis_1e-16_ohm_m2": 14.4}, "structure": {"cell": {"a": 4.176, "c": 11.923}, "sites": [["Ca", "2a", 0, 0, 0], ["Ag", "2a", 0, 0, 0.3976], ["Ag", "4b", 0, 0.5, 0.2418], ["Zn", "2a", 0, 0, 0.6091]], "relaxed_in": "r²SCAN", "starting_structure": "a calculated one from the Alexandria database"}, "ground_state": {"method": "r²SCAN", "program": "dft", "energy_above_hull_meV_per_atom": 65, "magnetic_order": "none"}, "notes_on_the_results": {"notes": ["The plasma frequency is 5.53 eV in the ab plane and 6.23 along c, with a root mean square of 5.77. On their own k-mesh, these sums have 0.38 states per eV and atom at the Fermi level.", "The resistivity times λ is 14.4 × 10⁻¹⁶ Ω m² in the ab plane and 11.9 along c, with a harmonic mean of 13.5."]}, "run_times": {"this_property": ["r²SCAN single point with band energies, 3 runs (5 atoms, 512 k-points): from 14 s (bands at 87 k-points) to 32 s (bands at 320 k-points) on 4 vCPUs (Intel Xeon), summing to 66 s.", "BoltzTraP2, band interpolation and Boltzmann transport, 2 runs (5 atoms, 5 bands): 13 s (87 irreducible k-points) and 18 s (180 irreducible k-points) on 4 vCPUs (Intel Xeon).", "Together these used 6.5 vCPU-minutes."]}}